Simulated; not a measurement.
{"formula": "Fe9Ti7O24", "space_group": "P1", "property": "effective masses", "method": {"name": "r²SCAN+U without spin–orbit coupling or phonons, as the bare bands' conductivity masses, averaged over each edge's carriers at 300 K", "program": "The DFT code and BoltzTraP2 26.3.1"}, "notes": ["A carrier's mass is the harmonic mean over directions.", "The distance to the next band is the least at one k-point, among the states within 0.1 eV of the edge.", "A density-of-states mass is that of one band with both spins which would hold as many carriers.", "The moments are held in their order, which a real crystal may have lost at 300 K. Another order, even of nearly the same energy, can halve or double a heavy mass.", "Values are capped at 50 mₑ. A heavier mass is only rough, and the interpolation's noise can make it far too light.", "These masses can depend strongly on the U, and with the same U two codes differed by a quarter in one of our tests. Real carriers in such a crystal may hop as small polarons, which are left out.", "Coordinates of k are in the reciprocal axes of the conventional cell.", "The remaining notes are on the crystal's structure and ground state.", "In our tests on oxides, the gap in r²SCAN with a U missed measured ones by 0.5 eV on average, and was about as often too wide as too narrow.", "r²SCAN+U can choose the wrong magnetic order, or give one to a crystal that really has none."], "caution": "Some of these results are doubtful; see the notes after them.", "values": {"electron_mass_mₑ": 14, "electron_masses_by_direction_mₑ": {"at 15° from b": 7.6, "at 14° from a": 11, "normal to the ab plane": "over 50"}, "electron_density_of_states_mass_mₑ": 7.3, "effective_density_of_conduction_states_at_300_K_per_cm3": 5e+20, "conduction_bottom_at": "near k = (0.38, −0.04, 0.17)", "distance_to_the_next_conduction_band_of_its_spin_eV": 0.07, "distance_to_the_conduction_bottom_of_the_other_spin_eV": 0.4, "hole_mass_mₑ": "over 50", "hole_masses_by_direction_mₑ": {"at 10° from a": 22, "at 11° from b": "over 50", "normal to the ab plane": "over 50"}, "hole_density_of_states_mass_mₑ": 11, "effective_density_of_valence_states_at_300_K_per_cm3": 9.3e+20, "valence_top_at": "Γ", "distance_to_the_next_valence_band_of_its_spin_eV": 0.05, "distance_to_the_valence_top_of_the_other_spin_eV": 0.09}, "structure": {"cell": {"a": 5.103, "b": 5.52, "c": 15.081, "alpha": 83.64, "beta": 90.34, "gamma": 90.99}, "sites": [["Fe", "1a", 0, 0, 0], ["Fe", "1a", -0.0025, 0.0003, 0.7459], ["Fe", "1a", 0.0043, 0.5833, 0.6465], ["Fe", "1a", 0.0154, 0.5729, 0.1464], ["Fe", "1a", 0.0041, 0.0045, 0.4989], ["Fe", "1a", 0.5017, 0.0822, 0.3927], ["Fe", "1a", 0.499, 0.5048, 0.7502], ["Fe", "1a", 0.5083, 0.5019, 0.2486], ["Fe", "1a", 0.5194, 0.5035, 1.0026], ["Ti", "1a", 0.0105, 0.5752, 0.8967], ["Ti", "1a", 0.0031, -0.0066, 0.249], ["Ti", "1a", 0.0034, 0.5851, 0.3949], ["Ti", "1a", 0.5044, 0.0835, 0.145], ["Ti", "1a", 0.5012, 0.5034, 0.4989], ["Ti", "1a", 0.513, 0.0794, 0.8931], ["Ti", "1a", 0.51, 0.0886, 0.6429], ["O", "1a", 0.1401, 0.6417, 0.2804], ["O", "1a", 0.1475, 0.641, 0.7829], ["O", "1a", 0.1794, 0.9388, 0.1259], ["O", "1a", 0.1764, 0.9468, 0.6283], ["O", "1a", 0.1898, 0.3109, 0.4449], ["O", "1a", 0.2011, 0.3016, 0.9417], ["O", "1a", 0.306, 0.7679, 0.4509], ["O", "1a", 0.3294, 0.7934, 0.9425], ["O", "1a", 0.3424, 0.1259, 0.2683], ["O", "1a", 0.3515, 0.1281, 0.7805], ["O", "1a", 0.3832, 0.436, 0.1201], ["O", "1a", 0.3682, 0.4366, 0.6149], ["O", "1a", 0.6304, 0.1355, 0.0243], ["O", "1a", 0.6322, 0.1438, 0.5266], ["O", "1a", 0.667, 0.4522, 0.3749], ["O", "1a", 0.6818, 0.4283, 0.8771], ["O", "1a", 0.6948, 0.8175, 0.6928], ["O", "1a", 0.7043, 0.8172, 0.1917], ["O", "1a", 0.8044, 0.2872, 0.6989], ["O", "1a", 0.8236, 0.2701, 0.198], ["O", "1a", 0.8306, 0.9404, 0.8671], ["O", "1a", 0.8326, 0.6435, 0.5169], ["O", "1a", 0.8666, 0.6416, 0.0161], ["O", "1a", 0.869, 0.9399, 0.3636]], "relaxed_in": "r²SCAN+U (U = 2.5 eV on Fe and 1.4 eV on Ti)", "starting_structure": "a calculated one from the Materials Project"}, "ground_state": {"method": "r²SCAN+U", "program": "dft", "energy_above_hull_meV_per_atom": 15, "magnetic_order": "ferrimagnetic", "kind_of_order_is_decided_in_this_method": false}, "notes_on_the_results": {"notes": ["Electrons, whose edge lies at a point near k = (0.38, −0.04, 0.17): 7.60 mₑ at 15° from b, 11.3 at 14° from a and 8500 normal to the ab plane, with a harmonic mean of 13.6. Their density-of-states mass, that of one band with both spins which would hold as many carriers as all their valleys do, is 7.34 mₑ. At the edge's own wavevector, the next band of its spin lies 0.19 eV higher. Among the states within 0.1 eV of the edge, that vertical distance falls to about 0.07 eV. The other spin's edge lies about 0.40 eV higher.", "Holes, whose edge lies at Γ: 22.2 mₑ at 10° from a, 90 at 11° from b and 1400 normal to the ab plane, with a harmonic mean of 53. Their density-of-states mass, that of one band with both spins which would hold as many carriers as all their valleys do, is 11.1 mₑ. At the edge's own wavevector, the next band of its spin lies 0.09 eV lower. Among the states within 0.1 eV of the edge, that vertical distance falls to about 0.05 eV. The other spin's edge lies about 0.09 eV lower.", "The remaining notes are on the crystal's structure and ground state.", "Another structure of this formula, one from the Materials Project in space group P1 too but with its atoms arranged differently, lies 6 meV per atom below the crystal.", "The magnetic order is undecided, since the lowest states are too close to rank with confidence."], "on_the_method": {"known_error": "We have no test on magnets or on bands as narrow as its electrons' and holes', whose masses depend strongly on the functional and the U, and whose real carriers often hop as small polarons."}}, "run_times": {"this_property": ["r²SCAN+U single point with band energies, 7 runs (40 atoms, 100 k-points, spin-polarised): from 96 s (bands at 2 k-points) to 5.2 min (bands at 212 k-points) on 16 vCPUs (AMD EPYC), summing to 25 min.", "BoltzTraP2, band interpolation and Boltzmann transport (40 atoms, 14 bands, 240 irreducible k-points): 4 s on 4 vCPUs (Intel Xeon).", "Together these used 6.7 vCPU-hours."]}}